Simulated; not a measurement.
{"formula": "ZnSnN2", "space_group": "Pna2_1", "property": "piezoelectric response", "method": {"name": "r²SCAN, from the Berry phases and stresses of strained cells, the Born charges and the vibrations at Γ, at 0 K", "program": "dft", "known_error": "In our tests of r²SCAN on three crystals like wurtzite, d₃₃ was 2 to 20% from the measured one, and a soft crystal's coefficients, or those whose electrons' and atoms' parts largely cancel, can be much further off."}, "notes": ["The coefficients are the independent ones of one domain, in Voigt's notation, with x along a and y in the plane of a and b. e is for a held strain, and d for a free crystal. Both change sign in the inverted crystal.", "The values leave out spin–orbit coupling."], "structure": {"cell": {"a": 5.847, "b": 6.733, "c": 5.474}, "sites": [["Zn", "4a", 0.0827, 0.125, 0], ["Sn", "4a", 0.088, 0.6249, 0.0004], ["N", "4a", 0.08, 0.1243, 0.3749], ["N", "4a", 0.0825, 0.6256, 0.3795]], "relaxed_in": "r²SCAN", "starting_structure": "a calculated one from the Materials Project"}, "values": {"largest_longitudinal_e_C_per_m2": 0.94, "largest_longitudinal_d_pC_per_N": 5.0, "largest_shear_d_pC_per_N": 7.1, "size_of_hydrostatic_d_pC_per_N": 0.1, "largest_longitudinal_g_mV_m_per_N": 40.2, "largest_thickness_coupling_k2_percent": 2.6, "largest_shear_thickness_coupling_k2_percent": 3.6, "largest_clamped_film_e31f_C_per_m2": 0.8, "largest_harvesting_figure_GPa": 5.3, "e_C_per_m2": {"e15": -0.35, "e24": -0.32, "e31": -0.47, "e32": -0.5, "e33": 0.94}, "d_pC_per_N": {"d15": -6.0, "d24": -5.2, "d31": -2.4, "d32": -2.7, "d33": 5.0}, "elastic_constants_GPa": {"C11": 259, "C12": 112, "C13": 90.2, "C22": 247, "C23": 87.9, "C33": 277, "C44": 62.1, "C55": 59.4, "C66": 69.7}}, "ground_state": {"method": "r²SCAN", "program": "dft", "energy_above_hull_meV_per_atom": 0, "magnetic_order": "none"}, "notes_on_the_results": {"notes": ["The longitudinal e is largest in size along c, at +0.94 C/m². Of that, −0.81 comes from the electrons with the atoms held, and +1.75 from the atoms' shifts.", "A plate's most nearly longitudinal thickness vibration has a coupling k² of up to 2.6%, with the plate's normal along c. Along it, the static permittivity with the cell held is 13.3, and the stiffness against stretching is 277 GPa. A shear thickness vibration's k² is up to 3.6%, with the normal along (x, y, z) = (0.00, 0.55, 0.83). Its motion is along (x, y, z) = (0.00, 0.89, −0.46), with an e of 0.59 C/m² in size and a stiffness at zero field of 81.7 GPa. The static permittivity along that normal is 12.9.", "In a film that its substrate holds in the plane, the transverse coefficient e₃₁,f, which is the charge on its faces for a stretch in the plane, is up to 0.80 C/m² in size, with the film's normal along c. With that normal, e₃₁,f is −0.80 C/m² for a stretch along (x, y, z) = (0.00, 1.00, 0.00), against −0.78 for one across that. Of the −0.80, +0.68 comes from the electrons with the atoms held, and −1.48 from the atoms' shifts, to which the vibration at 438 cm⁻¹ (90% N, by kinetic energy) gives −1.15. The harvesting figure e₃₁,f²/ε is up to 5.3 GPa, with the normal along c, where the film's relative permittivity is 13.7.", "In size, the largest longitudinal d is 5.0 pC/N, along c. The largest voltage coefficient g of a plate with electrodes on its faces, which is d over the free crystal's permittivity, both along its normal, is 40.2 mV m/N, along c. The largest shear coefficient of any cut is 7.1 pC/N in size, with the field along (x, y, z) = (0.00, 0.52, 0.86), and the shear in a plane that contains the field. The hydrostatic coefficient, which is the polarisation that an equal pressure on all sides gives, is 0.1 pC/N in size. For a field along the polar axis, in whichever sense gives the larger result, the least of the three principal strain coefficients is −2.7 pC/N.", "The remaining notes are on the crystal's structure and ground state.", "At its size, the gap in r²SCAN is typically 20 to 40% too narrow, by our tests, and can be under half the real one."]}, "run_times": {"this_property": ["r²SCAN DFPT Γ-point phonons, permittivity and Born charges with their ground state (16 atoms, 200 k-points, further k-points of its own for the field's response): 2.4 min on 16 vCPUs (AMD EPYC).", "r²SCAN single point with Berry-phase polarisation, 7 runs (16 atoms, 504 k-points): 43 s to 2.3 min each on 4 vCPUs, summing to 9.9 min.", "Together these used 79 vCPU-minutes."]}}